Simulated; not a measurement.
{"formula": "CuS2O6F2", "space_group": "P-1", "property": "orbital make-up of the electronic states", "method": {"name": "r²SCAN+U+rVV10 (U = 3 eV on Cu), with Löwdin's projections of the states", "program": "our DFT code", "known_error": "In our tests on eleven compounds of Cr to Ni, VASP's U, which acts on other orbitals than our DFT code's, gave the d states 1 to 9 points more of the valence edge, in one made the lowest empty state another band's, and moved the d states' centre up by up to 0.4 eV and the anion's p down by up to 0.6 in the five where those were compared, while another choice of orbitals often changes a share by 10 to 60% of itself."}, "notes": ["Our DFT code projects the states on free atoms' orbitals, made orthogonal by Löwdin's method, and our own script averages over energy, so counts and shares are approximate.", "A shell's centre is the mean energy of the middle 80% of its filled states, over all its element's atoms, and its marks are the means around their 10% and 90% points. Its count includes its share of the bonds, so a formally empty shell has one too.", "What a shell has below the lowest energy that is counted, as in the 2s bands of N, O and F, is left out, so its count can be short.", "Energies are from the valence-band top, and states are counted down to −12 eV. A shell may have gaps between its marks, so its centre is a mean and needn't be a level. Weight in a distant band can pull a mark far out, and the centre too.", "The U lowers the filled states of the shell that it acts on and raises the empty ones, so these figures depend on its size.", "The shares of the highest filled and the lowest empty state are means over any states that are degenerate with them. Those within 0.3 eV can differ, since a flatter band nearby can outweigh that state.", "The rest of the states lies in shells that aren't named, such as most elements' outer s, or in no orbital, as between the atoms. Most metals' empty p shells aren't projected on, so their neighbours' counts and shares take in part of that weight.", "The remaining notes are on the crystal's structure and ground state.", "In our tests on ten oxides and oxychlorides of divalent Cu, the gap in r²SCAN with a U missed measured ones by 0.4 eV on average, and was from 1.0 too narrow to 0.4 too wide.", "r²SCAN+U+rVV10 can choose the wrong magnetic order, or give one to a crystal that really has none.", "With a U, an order of the d orbitals can distort a crystal far more than it really does."], "caution": "The crystal's structure or ground state is in some doubt; see the notes after the results.", "values": {"filled_shells": {"Cu 3d": {"electrons_per_atom": 9.1, "centre_eV": -3.24, "lower_mark_eV": -5.7, "upper_mark_eV": -1.2}, "S 3p": {"electrons_per_atom": 1.3, "centre_eV": -6.59, "lower_mark_eV": -8.6, "upper_mark_eV": -3.0}, "O 2p": {"electrons_per_atom": 4.9, "centre_eV": -3.24, "lower_mark_eV": -7.4, "upper_mark_eV": -0.9}, "F 2p": {"electrons_per_atom": 5.4, "centre_eV": -5.14, "lower_mark_eV": -9.0, "upper_mark_eV": -2.6}}, "shares_within_0.3_eV_of_the_valence_band_top_percent": {"O 2p": 76, "Cu 3d": 21, "F 2p": 1, "the rest": 2}, "shares_within_0.3_eV_of_the_conduction_band_bottom_percent": {"Cu 3d": 75, "O 2p": 16, "S 3p": 1, "F 2p": 1, "the rest": 6}, "shares_of_the_highest_filled_state_percent": {"O 2p": 69, "Cu 3d": 28, "F 2p": 1, "the rest": 2}, "shares_of_the_lowest_empty_state_percent": {"Cu 3d": 78, "O 2p": 13, "S 3p": 2, "F 2p": 1, "the rest": 6}, "other_spins_edge_below_the_valence_band_top_eV": 0.13, "other_spins_edge_above_the_conduction_band_bottom_eV": 3.69, "top_and_bottom_have_opposite_spins": false}, "structure": {"cell": {"a": 4.766, "b": 4.928, "c": 6.741, "alpha": 92.16, "beta": 91.14, "gamma": 117.68}, "sites": [["Cu", "1a", 0, 0, 0], ["S", "2i", 0.3395, 0.6746, 0.7682], ["O", "2i", 0.0616, 0.7058, 0.8235], ["O", "2i", 0.3221, 0.3831, 0.8054], ["O", "2i", 0.3621, 0.0558, 0.1743], ["F", "2i", 0.3285, 0.6842, 0.5378]], "relaxed_in": "r²SCAN+U+rVV10 (U = 3 eV on Cu)", "starting_structure": "a calculated one from the Alexandria database"}, "ground_state": {"method": "r²SCAN+U+rVV10", "program": "our DFT code", "energy_above_hull_meV_per_atom": 0, "magnetic_order": "ferromagnetic", "kind_of_order_is_decided_in_this_method": false}, "notes_on_the_results": {"notes": ["The remaining notes are on the crystal's structure and ground state.", "The crystal's relaxation began in space group P-3 with 11 atoms in the primitive cell, and didn't keep that symmetry.", "The magnetic order is undecided, since the lowest states are too close to rank with confidence.", "The gap depends on the order: in r²SCAN+U+rVV10 and on the same k-points, another state, with opposed spins and no net moment, has a gap that is 0.13 eV wider.", "The electrons with a U may settle in several states, and this is the lowest that a search found in this cell."]}, "run_times": {"this_property": ["Our DFT code, r²SCAN+U+rVV10 single point with density of states (11 atoms, 144 k-points, 1,521-point k-mesh for the density of states, spin-polarised): 63 s on 16 vCPUs (AMD EPYC)."]}}